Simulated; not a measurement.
{"series": "H adatoms on faces of Nb", "what_changes": "the face", "about": "These values are gathered from the members' own records, and the series may have further members that aren't given here. A pair of members is compared in the methods that have both. The methods disagree on it if two put it in opposite orders, each by more than any stated margin, and it's otherwise too close to tell if one is within that margin. Signs are counted likewise. A percentage is null where the mean size is within the margin. Agreement between methods doesn't show that they're right.", "quantities": [{"quantity": "barrier for hopping, in the easiest direction, in eV", "methods_and_checks": ["Plane-wave PAW in the DFT code. Sites and paths were searched on a learned potential that was corrected to each member's first method, and were converged in every semilocal one, while any hybrid's values are single points. A barrier for hopping is the highest saddle on the lowest route that was found from the adatom's lowest site to a copy of it, less that site's energy. On flat faces, mostly of metals, r²SCAN+rVV10's barriers have a median error of 26% against 87 measurements, which misses our mark of 20%."], "members": [{"member": "Nb(100)", "r²SCAN+rVV10": 0.275, "PBEsol": 0.207, "RPBE": 0.279}, {"member": "Nb(110)", "r²SCAN+rVV10": 0.299, "PBEsol": 0.291, "RPBE": 0.252}], "agreement": {"margin": 0.02, "all methods": {"on_each_member's_sign": {"agree": 2, "disagree": 0}, "on_each_pair's_order": {"agree": 0, "disagree": 1}}, "PBEsol against r²SCAN+rVV10": {"on_each_member's_sign": {"agree": 2, "disagree": 0}, "on_each_pair's_order": {"agree": 1, "disagree": 0}, "mean_difference": -0.038, "mean_absolute_difference_as_percent_of_the_mean_size": 13.2, "mean_absolute_difference_in_changes_between_members_as_percent_of_their_mean_size": 250.0}, "RPBE against r²SCAN+rVV10": {"on_each_member's_sign": {"agree": 2, "disagree": 0}, "on_each_pair's_order": {"agree": 0, "disagree": 1}, "mean_difference": -0.0215, "mean_absolute_difference_as_percent_of_the_mean_size": 8.9, "mean_absolute_difference_in_changes_between_members_as_percent_of_their_mean_size": 212.5}}}, {"quantity": "adsorption energy, in eV", "methods_and_checks": ["Plane-wave PAW in the DFT code. Sites and paths were searched on a learned potential that was corrected to each member's first method, and were converged in every semilocal one, while any hybrid's values are single points. An adsorption energy is from the clean slab and the free atom, and is negative where the atom binds. Against 26 measured adsorption energies of metal atoms, nearly all on metals, r²SCAN+rVV10's median error is 26% (0.53 eV; always guessing the measured median gives 15%), and it binds too strongly in 21. That misses our mark of 10%."], "members": [{"member": "Nb(100)", "r²SCAN+rVV10": -3.1, "PBEsol": -3.084, "RPBE": -2.866}, {"member": "Nb(110)", "r²SCAN+rVV10": -3.378, "PBEsol": -3.336, "RPBE": -3.086}], "agreement": {"margin": 0.02, "all methods": {"on_each_member's_sign": {"agree": 2, "disagree": 0}, "on_each_pair's_order": {"agree": 1, "disagree": 0}}, "PBEsol against r²SCAN+rVV10": {"on_each_member's_sign": {"agree": 2, "disagree": 0}, "on_each_pair's_order": {"agree": 1, "disagree": 0}, "mean_difference": 0.029, "mean_absolute_difference_as_percent_of_the_mean_size": 0.9, "mean_absolute_difference_in_changes_between_members_as_percent_of_their_mean_size": 9.4}, "RPBE against r²SCAN+rVV10": {"on_each_member's_sign": {"agree": 2, "disagree": 0}, "on_each_pair's_order": {"agree": 1, "disagree": 0}, "mean_difference": 0.263, "mean_absolute_difference_as_percent_of_the_mean_size": 8.1, "mean_absolute_difference_in_changes_between_members_as_percent_of_their_mean_size": 20.9}}}]}